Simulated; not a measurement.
{"formula": "Ac2MnPuS6", "space_group": "R-3", "property": "effective masses", "method": {"name": "r²SCAN without spin–orbit coupling or phonons, as the bare bands' conductivity masses, averaged over each edge's carriers at 300 K", "program": "The DFT code and BoltzTraP2 26.3.1", "known_error": "We have no test on magnets or on bands as narrow as its electrons', whose masses depend strongly on the functional, and whose real carriers often hop as small polarons."}, "notes": ["A carrier's mass is the harmonic mean over directions.", "The distance to the next band is the least at one k-point, among the states within 0.1 eV of the edge.", "The masses are averaged over magnetic domains.", "A density-of-states mass is that of one band with both spins which would hold as many carriers.", "The moments are held in their order, which a real crystal may have lost at 300 K. Another order, even of nearly the same energy, can halve or double a heavy mass.", "In reality an actinide's 5f bands are much changed by spin–orbit coupling and by correlation, which are left out, so the figures for any edge that is made of them are only a rough guide.", "Coordinates of k are in the reciprocal axes of the conventional cell.", "The remaining notes are on the crystal's structure and ground state.", "A partly filled 5f shell has several states in r²SCAN, and a calculation can end in one that is up to 0.1 eV per atom above the lowest, with another gap and another ranking of the magnetic orders.", "r²SCAN puts the filled 5f levels of plutonium too high and the empty ones too low, so the real gap may be much wider than r²SCAN's.", "r²SCAN can choose the wrong magnetic order, or give one to a crystal that really has none."], "caution": "Some of these results are doubtful; see the notes after them.", "structure": {"cell": {"a": 7.226, "c": 16.669}, "sites": [["Mn", "3a", 0, 0, 0], ["Ac", "6c", 0, 0, 0.2279], ["Pu", "3b", 0, 0, 0.5], ["S", "18f", 0.0175, 0.4171, 0.7509]], "relaxed_in": "r²SCAN", "starting_structure": "a calculated one from the Alexandria database"}, "values": {"electron_mass_mₑ": 5.7, "electron_masses_by_direction_mₑ": {"in the ab plane": 5.2, "along c": 6.9}, "electron_density_of_states_mass_mₑ": 5.7, "effective_density_of_conduction_states_at_300_K_per_cm3": 3.4e+20, "conduction_bottom_at": "near k = (0.56, −0.27, 0.73)", "distance_to_the_next_conduction_band_of_its_spin_eV": 0.06, "distance_to_the_conduction_bottom_of_the_other_spin_eV": 1.28, "hole_mass_mₑ": 2.5, "hole_masses_by_direction_mₑ": {"in the ab plane": 2.2, "along c": 3.1}, "hole_density_of_states_mass_mₑ": 2.5, "effective_density_of_valence_states_at_300_K_per_cm3": 9.7e+19, "valence_top_at": "zone-boundary point k = (0.5, 0, 0.5)", "distance_to_the_next_valence_band_of_its_spin_eV": 0.11, "distance_to_the_valence_top_of_the_other_spin_eV": 0.97}, "ground_state": {"method": "r²SCAN", "program": "dft", "energy_above_hull_meV_per_atom": 88, "magnetic_order": "ferromagnetic", "kind_of_order_is_decided_in_this_method": false}, "notes_on_the_results": {"notes": ["HSE06 puts the conduction bottom at zone-boundary point k = (0, 0.5, 1), so the electrons' masses may differ from these.", "The gap of these bands, 0.42 eV, is well under HSE06's, 1.33, so their edges may be other states than the real ones, or have other shapes.", "The real crystal may be a metal, without these band edges.", "The remaining notes are on the crystal's structure and ground state.", "The ground state's moments on plutonium are the spins alone, without the orbital moments that spin–orbit coupling brings. The real moments on plutonium, and their order, may be quite different, or they may vanish.", "A distortion to a lower symmetry strains the crystal by up to 0.9% and shifts atoms by up to 0.05 Å, which is averaged out in the structure that is given."]}, "run_times": {"this_property": ["r²SCAN single point with band energies, 6 runs (10 atoms, 180 k-points, spin-polarised): from 1.7 min to 3.5 min (both of those: bands at 320 k-points) on 16 vCPUs (Intel Xeon), summing to 13 min.", "BoltzTraP2, band interpolation and Boltzmann transport (10 atoms, 6 bands, 636 irreducible k-points): 9 s on 4 vCPUs (AMD EPYC).", "Together these used 3.6 vCPU-hours."]}}